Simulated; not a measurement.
{"formula": "EuAgIn", "space_group": "Imm2", "property": "Mössbauer parameters", "of": {"nucleus": "151Eu"}, "method": {"name": "r²SCAN", "program": "dft", "known_error": "In our tests its isomer shifts missed 26 measured ones by 1.3 mm/s on average, of a range of 14."}, "notes": ["The parameters are for atoms at rest. Velocities are for the γ ray of 21.54 keV. The coupling is eQVzz, for the ground level's tabulated quadrupole moment Q of +903 mb (Stone, IAEA, INDC(NDS)-0833, 2021). A site's number counts its element's sites in the structure's order.", "The isomer shift is against EuF₃, from the density at the nucleus by a straight line that is fitted to the measured shifts of 26 sites. It spreads the shifts of Eu(II) about half as widely again as they are measured. For Eu(III) it has held only in oxides and a fluoride. Beside Cl and Br, r²SCAN left that ion partly divalent, and its shift 4 mm/s too low. We haven't compared this nucleus's calculated couplings with measured ones.", "Spin–orbit coupling is left out, which can move the gradients at and beside Eu and In. In our tests it moved some heavy elements' by next to nothing, and Bi's in Bi₂Se₃ by over half.", "The gradients are those of the magnetic state, whose order, uneven filling of the orbitals or slight distortion can give a site a gradient or an asymmetry that the structure's symmetry forbids.", "In a metal, Eu that is really trivalent or of intermediate valence can come out too nearly divalent, with a shift that is several mm/s too low.", "Where the asymmetry is near 1, the signs and Vzz's axis say little.", "The remaining notes are on the crystal's structure and ground state.", "r²SCAN puts Eu's filled 4f levels too high, which narrows the gap of a compound of divalent Eu or closes it, and its volume can be 5% too small.", "r²SCAN can choose the wrong magnetic order in a metal."], "structure": {"cell": {"a": 4.909, "b": 7.75, "c": 8.244}, "sites": [["Eu", "2a", 0, 0, 0], ["Eu", "2b", 0, 0.5, 0.0955], ["Ag", "4d", 0, 0.2006, 0.3822], ["In", "4d", 0, 0.3072, 0.7116]], "relaxed_in": "r²SCAN", "starting_structure": "a calculated one from the Open Quantum Materials Database"}, "values": {"sites": {"Eu1": {"isomer_shift_mm_per_s": -8.7, "quadrupole_coupling_mm_per_s": 3.17, "Vzz_1e21_V_per_m2": 2.52, "asymmetry": 0.51, "Vzz_axis": "along c"}, "Eu2": {"isomer_shift_mm_per_s": -9.1, "quadrupole_coupling_mm_per_s": 5.71, "Vzz_1e21_V_per_m2": 4.54, "asymmetry": 0.98}}, "mean_isomer_shift_mm_per_s": -8.9}, "ground_state": {"method": "r²SCAN", "program": "dft", "energy_above_hull_meV_per_atom": 0, "magnetic_order": "antiferromagnetic"}, "notes_on_the_results": {"notes": ["At Eu2 the asymmetry is so near 1 that the quadrupole coupling and Vzz have no sign.", "No hyperfine field is given, since in our tests at Eu and Gd its contact part was 3 to 8 times the whole measured field."]}, "run_times": {"this_property": ["r²SCAN single point with electric field gradients, 2 runs (12 atoms, spin-polarised): 63 s (300 k-points) and 91 s (600 k-points) on 16 vCPUs (Intel Xeon)."]}}